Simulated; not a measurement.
{"formula": "Na2OsO4", "space_group": "P-62m", "property": "Mössbauer parameters", "of": {"nucleus": "189Os"}, "method": {"name": "r²SCAN", "program": "dft", "known_error": "These runs use's own PAW data, which differ from the ground state's."}, "notes": ["The parameters are for atoms at rest. Velocities are for the γ ray of 36.2 keV. The coupling is eQVzz, for the ground level's tabulated quadrupole moment Q of +860 mb (Stone, IAEA, INDC(NDS)-0833, 2021).", "The isomer shift is against a source of ¹⁸⁹Ir, from the density at the nucleus by a straight line that is fitted to the measured shifts of 5 sites. So few sites, none of them in an alloy, make the known error itself unsure, and three of them are complex ions, which we calculated in salts of our own choice. We haven't compared this nucleus's calculated couplings with measured ones.", "Spin–orbit coupling is left out, which can move the gradients at and beside Os. In our tests it moved some heavy elements' by next to nothing, and Bi's in Bi₂Se₃ by over half.", "The remaining notes are on the crystal's structure and ground state.", "A real form can lie above another if it is made at high pressure or temperature. DFT can also misrank two forms, as r²SCAN puts rutile above anatase, and hcp Co above bcc."], "caution": "The crystal's structure or ground state is in some doubt; see the notes after the results.", "values": {"sites": {"Os": {"isomer_shift_mm_per_s": -1.4, "quadrupole_coupling_mm_per_s": 8.71, "Vzz_1e21_V_per_m2": 12.2, "asymmetry": 0.07, "Vzz_axis": "at right angles to c"}}}, "structure": {"cell": {"a": 9.495, "c": 3.159}, "sites": [["Na", "1a", 0, 0, 0], ["Na", "2d", "1/3", "2/3", 0.5], ["Na", "3g", 0.3049, 0, 0.5], ["Os", "3f", 0.6703, 0, 0], ["O", "3g", 0.5425, 0, 0.5], ["O", "3g", 0.8064, 0, 0.5], ["O", "6j", 0.2159, 0.4325, 0]], "relaxed_in": "r²SCAN", "starting_structure": "a calculated one from the Materials Project"}, "ground_state": {"method": "r²SCAN", "program": "dft", "energy_above_hull_meV_per_atom": 10, "magnetic_order": "none"}, "notes_on_the_results": {"notes": ["By Löwdin's projections in the DFT code, Os's d orbitals hold 5.67 electrons, and dxy + dx²−y² − (dxz + dyz)/2 − dz² is −0.62, with z along the axis of Vzz. These counts move charge from anions to cations, so they compare only between sites with like neighbours, and to about 0.03 electron. A positive imbalance makes Vzz more positive, but uneven p orbitals, which aren't counted, often outweigh it.", "The remaining notes are on the crystal's structure and ground state.", "The crystal lies 10 meV per atom above another structure of this formula, one built by analogy with a form of Na₂UO₄, in space group Pba2.", "At its size, the gap in r²SCAN is typically 20 to 40% too narrow, by our tests, and can be under half the real one."]}, "run_times": {"this_property": ["r²SCAN single point with electric field gradients (21 atoms, 192 k-points): 39 s on 4 vCPUs (Intel Xeon).", "r²SCAN single point (21 atoms, 192 k-points): 38 s on 4 vCPUs (AMD EPYC).", "Together these used 5.1 vCPU-minutes."]}}